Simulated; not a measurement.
{"formula": "Ag2S", "space_group": "P4/nmm", "property": "Bader charges", "method": {"name": "r²SCAN+rVV10, with Bader's analysis of the density", "program": "our DFT code", "known_error": "In our tests on over 100 crystals, our DFT code's and VASP's mean charges of an element differed by 0.01 e in the median, and by about 0.3 e at most, in perchlorates, where our DFT code's match a calculation with all the electrons."}, "notes": ["A Bader charge is not an oxidation state: in a salt it's usually smaller, and in an alloy it also counts how the atoms share the space.", "Our own script averages the atoms' charges, and gives any maximum of the density on a bond between two like atoms of a non-metal or metalloid to those atoms.", "The remaining notes are on the crystal's structure and ground state.", "r²SCAN+rVV10 puts Cu's and Ag's filled d levels too high, so such a compound's gap is typically 0.6 to 1.1 eV too narrow, and can close."], "values": {"mean_charges_e": {"Ag": 0.33, "S": -0.66}, "mean_basin_volumes_Å3": {"Ag": 21.1, "S": 22.4}}, "structure": {"origin_choice": 2, "cell": {"a": 5.768, "c": 3.883}, "sites": [["Ag", "4d", 0, 0, 0], ["S", "2c", 0.25, 0.25, 0.3456]], "relaxed_in": "r²SCAN+rVV10", "starting_structure": "a calculated one from the Alexandria database"}, "ground_state": {"method": "r²SCAN+rVV10", "program": "our DFT code", "energy_above_hull_meV_per_atom": 34, "magnetic_order": "none"}, "notes_on_the_results": {"notes": ["The remaining notes are on the crystal's structure and ground state.", "The crystal's relaxation began in space group P2_1/m with 6 atoms in the primitive cell, and ended within 0.03 Å of the higher symmetry of space group P4/nmm.", "The crystal lies 34 meV per atom above another structure of this formula, one from the Materials Project in space group Cmcm."]}, "run_times": {"this_property": ["Our DFT code, r²SCAN+rVV10 single point with Bader charges (6 atoms, 300 k-points): 19 s on 4 vCPUs (Intel Xeon)."]}}